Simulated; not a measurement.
{"formula": "Ca2MgIn9", "space_group": "P4/mmm", "property": "Bader charges", "method": {"name": "r²SCAN, with Bader's analysis of the density", "program": "our DFT code", "known_error": "In our tests on over 100 crystals, our DFT code's and VASP's mean charges of an element differed by 0.01 e in the median, and by about 0.3 e at most, in perchlorates, where our DFT code's match a calculation with all the electrons."}, "notes": ["Sites are numbered by element in the order of the structure's list, and are given only where an element's atoms differ by 0.05 e or more.", "A Bader charge is not an oxidation state: in a salt it's usually smaller, and in an alloy it also counts how the atoms share the space.", "Our own script averages the atoms' charges, and gives any maximum of the density on a bond between two like atoms of a non-metal or metalloid to those atoms.", "Electrons between the atoms, as in an electride, count as an atom's unless the density has a maximum there."], "values": {"mean_charges_e": {"Ca": 1.31, "Mg": 1.48, "In": -0.45}, "charges_of_unlike_sites_e": {"In1": -0.48, "In2": -0.45, "In3": -0.41, "In4": -0.47}, "mean_basin_volumes_Å3": {"Ca": 14.6, "Mg": 8.0, "In": 29.5}}, "structure": {"cell": {"a": 4.67, "c": 13.894}, "sites": [["Ca", "2g", 0, 0, 0.3278], ["Mg", "1a", 0, 0, 0], ["In", "1c", 0.5, 0.5, 0], ["In", "2e", 0, 0.5, 0.5], ["In", "2h", 0.5, 0.5, 0.3368], ["In", "4i", 0, 0.5, 0.1575]], "relaxed_in": "r²SCAN", "starting_structure": "a calculated one from the Alexandria database"}, "ground_state": {"method": "r²SCAN", "program": "our DFT code", "energy_above_hull_meV_per_atom": 25, "magnetic_order": "none"}, "run_times": {"this_property": ["Our DFT code, r²SCAN single point with Bader charges (12 atoms, 288 k-points): 22 s on 4 vCPUs (AMD EPYC)."]}}